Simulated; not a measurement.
{"series": "N(CH3)2* → CH3NCH2* + H* on MnP-type RhSi(011)", "what_changes": "the layer that covers the face", "about": "These values are gathered from the members' own records, and the series may have further members that aren't given here. A pair of members is compared in the methods that have both. The methods disagree on it if two put it in opposite orders, each by more than any stated margin, and it's otherwise too close to tell if one is within that margin. Signs are counted likewise. A percentage is null where the mean size is within the margin. Agreement between methods doesn't show that they're right.", "quantities": [{"quantity": "the top above the reactants, in eV", "methods_and_checks": ["Plane-wave PAW DFT. rev-vdW-DF2 made the structures and vibrations, from starts that learned potentials proposed, and r²SCAN+rVV10, optB88-vdW and RPBE are single points on those structures. optB88-vdW is close kin to rev-vdW-DF2, so their agreement shows little. RPBE has no dispersion, so it binds large fragments too weakly, to the slab and to each other. A star marks what is adsorbed. Energies are electronic, with no zero-point energy unless they say so. PET-MAD ran with D3 dispersion. A covered cell keeps its whole layer, and no barrier to getting through that is counted. Against 15 barriers of small molecules on Ru, Rh, Ir and NiAl, derived from measurements (three are those of functionals that match molecular beams, one of them RPBE), the mean absolute error was 0.41 eV (46% of the mean size) in rev-vdW-DF2, 0.50 (55%) in r²SCAN+rVV10, 0.35 (39%) in optB88-vdW and 0.16 (18%) in RPBE. On average rev-vdW-DF2 put the 7 from the gas 0.56 eV (77%) too low, the 5 splittings on the surface 0.29 eV (31%) too low and the 3 recombinations 0.28 eV (22%) too high. In rev-vdW-DF2, 29 differences between them of over 0.2 eV (0.87 on average) were 58% off, and 86% had the right sign. So rev-vdW-DF2 missed our pass mark (0.2 eV and 25%, with differences under 50% off and 85% right in sign). RPBE met it. Trends between faces are barely tested. No measured case had a halogen, a precursor or a large ligand, or was on Mo or a silicide. That check is of clean faces. Among spectators only two values were checked, water's binding among O on Ru and CO's barrier to burning among O on Rh (with 0.44 of a layer, against the measured 0.5), and the mean absolute error was 0.18 eV (20% of the mean size) in rev-vdW-DF2, 0.33 (37%) in r²SCAN+rVV10, 0.18 (21%) in optB88-vdW and 0.27 (30%) in RPBE. These are too few for a pass."], "members": [{"member": "none", "rev-vdW-DF2": 0.82, "r²SCAN+rVV10": 0.86, "optB88-vdW": 0.84, "RPBE": 0.95}, {"member": "Si*, 20 in the cell, or 12.6 a nm²", "note": "Its own record lists doubts.", "rev-vdW-DF2": 1.06, "r²SCAN+rVV10": 1.19, "optB88-vdW": 0.94, "RPBE": 0.83}], "agreement": {"margin": 0.05, "all methods but RPBE": {"on_each_member's_sign": {"agree": 2, "disagree": 0}, "on_each_pair's_order": {"agree": 1, "disagree": 0}}, "all methods": {"on_each_member's_sign": {"agree": 2, "disagree": 0}, "on_each_pair's_order": {"agree": 0, "disagree": 1}}, "r²SCAN+rVV10 against rev-vdW-DF2": {"on_each_member's_sign": {"agree": 2, "disagree": 0}, "on_each_pair's_order": {"agree": 1, "disagree": 0}, "mean_difference": 0.085, "mean_absolute_difference_as_percent_of_the_mean_size": 9.0, "mean_absolute_difference_in_changes_between_members_as_percent_of_their_mean_size": 37.5}, "optB88-vdW against rev-vdW-DF2": {"on_each_member's_sign": {"agree": 2, "disagree": 0}, "on_each_pair's_order": {"agree": 1, "disagree": 0}, "mean_difference": -0.05, "mean_absolute_difference_as_percent_of_the_mean_size": 7.4, "mean_absolute_difference_in_changes_between_members_as_percent_of_their_mean_size": 58.3}, "RPBE against rev-vdW-DF2": {"on_each_member's_sign": {"agree": 2, "disagree": 0}, "on_each_pair's_order": {"agree": 0, "disagree": 1}, "mean_difference": -0.05, "mean_absolute_difference_as_percent_of_the_mean_size": 19.1, "mean_absolute_difference_in_changes_between_members_as_percent_of_their_mean_size": 150.0}}}]}